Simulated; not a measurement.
{"formula": "HfNbIn2", "space_group": "P4/mmm", "property": "relaxed structure and formation energy", "method": {"name": "r²SCAN", "program": "dft", "known_error": "On alloys and other crystals with few anions or none in our tests, it missed measured formation enthalpies by 0.05 eV per atom and volumes by 1.5% on average. Its competing phases and elements may have used any of our builds. Put on one zero, their energies agreed within 0.13 meV per atom in nine of ten, but about one magnetic run in fifty ended in another state."}, "notes": ["A learned potential took the relaxation's first steps, and DFT finished it. No distortion of lower symmetry was looked for, except any that an order of spins or orbitals brings, so the crystal may be unstable against one.", "The values with spin–orbit coupling rest on a further run, with no atom moved. All the others leave it out.", "The hull is built from a list of measured and predicted phases of these elements, in the same method. Most of those were relaxed by a learned potential and then loosely by DFT, which in a few left the potential's cell as it was.", "In our tests the cohesive energies of 22 transition metals missed by 0.4 eV per atom on average, and a compound carries its elements' errors in proportion.", "The states at the Fermi level are averaged over about 0.1 eV.", "The formation energy is relative to hcp Hf, bcc Nb and tetragonal In.", "Our list of phases has no other structure of this formula, so none was compared."], "values": {"formation_energy_eV_per_atom": -0.168, "energy_above_hull_meV_per_atom": 30, "cohesive_energy_eV_per_atom": 4.57, "band_gap_eV": 0.0, "states_at_fermi_level_per_eV_per_atom": 0.44, "unenhanced_sommerfeld_coefficient_mJ_per_K2_per_mol_of_atoms": 1.04, "density_g_per_cm3": 10.24, "volume_Å3_per_atom": 20.3, "magnetic_order": "none", "formation_energy_with_spin_orbit_eV_per_atom": -0.173, "band_gap_with_spin_orbit_eV": 0.0, "states_at_fermi_level_with_spin_orbit_per_eV_per_atom": 0.45, "dimensions_of_bonding": 3, "is_polar": false, "nearest_neighbours_Å": {"Hf–Nb": 3.0, "In–In": 3.0}, "neighbours": {"Hf": "4 Nb at 3.00 Å and 8 In at 3.10 Å [cuboctahedron]", "Nb": "4 Hf at 3.00 Å and 8 In at 3.10 Å [cuboctahedron]", "In": "4 In at 3.00 Å, 4 Hf at 3.10 Å and 4 Nb at 3.10 Å [cuboctahedron]"}, "lowest_mixture_of_other_formulas": [{"formula": "Hf2In5", "space_group": "P4/mbm", "share_of_atoms": 0.389, "formation_energy_eV_per_atom": -0.251, "structure_is_from": "the Materials Project"}, {"formula": "Nb3In", "space_group": "P4/mmm", "share_of_atoms": 0.333, "formation_energy_eV_per_atom": -0.085, "structure_is_from": "Alexandria"}, {"formula": "HfIn", "space_group": "P4/mmm", "share_of_atoms": 0.278, "formation_energy_eV_per_atom": -0.257, "structure_is_by_analogy": true}], "energy_above_that_mixture_meV_per_atom": 30}, "structure": {"cell": {"a": 4.245, "c": 4.508}, "sites": [["Hf", "1a", 0, 0, 0], ["Nb", "1c", 0.5, 0.5, 0], ["In", "2e", 0, 0.5, 0.5]], "relaxed_in": "r²SCAN", "before_relaxation": {"source": "a calculated one from the Alexandria database", "space_group": "P4/mmm", "cell": {"a": 4.264, "c": 4.531}, "sites": [["Hf", "1a", 0, 0, 0], ["Nb", "1c", 0.5, 0.5, 0], ["In", "2e", 0, 0.5, 0.5]]}}, "notes_on_the_results": {"notes": ["No lower state came from starting with parallel or opposed spins."]}, "run_times": {"relaxation_and_ground_state": ["The learned potential PET-MAD, first guess at the structure, which DFT may not use (4 atoms): 16 s on 4 vCPUs (AMD EPYC).", "r²SCAN single point, 13 runs: from 6 s (4 atoms, 360 k-points, light settings) to 17 s (8 atoms, 216 k-points, spin-polarised, light settings) on 4 vCPUs (AMD EPYC), summing to 2.1 min.", "r²SCAN relaxation (4 atoms, 490 k-points, 5 steps): 12 s on 4 vCPUs (AMD EPYC).", "r²SCAN relaxation (4 atoms, 2,420 k-points, 5 steps): 12 s on 16 vCPUs (AMD EPYC).", "r²SCAN single point with band energies (4 atoms, 588 k-points, bands at 249 k-points): 10 s on 4 vCPUs (AMD EPYC).", "r²SCAN single point with density of states (4 atoms, 2,000 k-points): 13 s on 4 vCPUs (AMD EPYC).", "r²SCAN+SOC single point with density of states (4 atoms, 2,000 k-points): 18 s on 16 vCPUs (AMD EPYC).", "Together these used 20 vCPU-minutes."]}}